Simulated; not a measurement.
{"material": "amorphous SiO₂/largely crystalline HfO₂ with an oxide layer of 75% Dy and 25% Lu", "family": "dipole layers between amorphous silica and largely crystalline hafnia", "design": {"dopant": "Dy", "codopant": "Lu", "share": 25}, "added_cations_1e14_per_cm2": {"Dy": 5.44, "Lu": 1.81}, "method": "Learned potentials made this structure. NEP89 quenched the two films, and PET-MAD relaxed them, and then, with every mass set to 25 u, melted the middle of the stack at 5000 K, held it at 3200 K for 4.5 ps, cooled it to 1400 K in 9 ps and then to 100 K, and relaxed it. r²SCAN in our DFT code at 500 eV (PAW, Γ point, dipole correction) then relaxed it for up to 12 steps, towards 0.12 eV/Å. Atoms tagged 0 stayed where the potentials put them, and those tagged 2 moved as one body. The undoped stacks' and crystalline oxides' values were calculated beforehand in our DFT code, with the same PAW files. A threshold shift is the vacuum step of a blank, which is the same stack with a layer of HfO₂, less this stack's. The learned potential is poor for open 4f shells, so it melted Y in place of Dy, and only the DFT relaxation tells the two apart. There Dy is trivalent, with its 4f electrons held in the core, so their levels are left out of the gap.", "check_against_measurements": "This method missed its check: for six elements, differences between mean shifts were 0.32 V off, where 0.25 was allowed and predicting no change gives 0.44. That supports a large change's direction, and not its size. The other quantities are unchecked. Measured with Dy alone, in other stacks: about −0.25 V from a 1 nm cap, of which an unknown share reached the interface (Van Elshocht et al., Journal of Vacuum Science and Technology B 27, 209, 2009). No measured shift was compared for Lu.", "limits": "There is no silicon channel, gate metal or fixed charge, and the layer was put at the interface by hand. The potentials have no explicit long-range electrostatics. PET-MAD's energies favour large dipoles more than r²SCAN's do, so it probably exaggerates differences between layers. The slab's free faces can set its gap. The melt's height is fixed by an assumed volume for each oxide, which the added thickness mostly repeats.", "note": "This is one small glass. Its step scatters from glass to glass by 0.6 to 1.2 V, depending on the layer, so only the mean of many is a prediction. A state's shares are as our DFT code divides it among the atoms, and another division would give other shares.", "caution": "Some of these results are doubtful; see the notes after them.", "zero_of_the_shifts": "The blank only adds HfO₂ to HfO₂, which should shift nothing, yet its vacuum step lies 0.26 ± 0.05 V from that of the stack with no layer, for an unknown cause. So the zero of these shifts is unsure by about that much, and those from the blank were mostly more negative than the measured ones.", "threshold_shift_of_all_cells_V": {"mean": -0.38, "standard_error": 0.07, "cells": 128, "mean_from_the_stack_with_no_layer": -0.116}, "r2SCAN": {"vacuum_step_hafnia_less_silica_eV": -0.886, "slab_gap_eV": 4.511, "highest_filled_state_shares": {"O": 0.9, "Si": 0.01, "Hf": 0.01, "Dy": 0.01, "Lu": 0.07}, "lowest_empty_state_shares": {"O": 0.63, "Si": 0.11, "Hf": 0.06, "Dy": 0.13, "Lu": 0.07}, "threshold_shift_V": -0.891, "largest_force_left_eV_per_angstrom": 2.335, "dopants": {"Dy": {"effective_coordination_number": 5.09, "oxygen_bond_angstrom": 2.243, "share_of_its_oxygens_on_Si": 0.61, "share_of_its_oxygens_on_Hf": 0.39}, "Lu": {"effective_coordination_number": 5.11, "oxygen_bond_angstrom": 2.187, "share_of_its_oxygens_on_Si": 0.33, "share_of_its_oxygens_on_Hf": 0.56}}, "Si_O_Si_bridges": 39, "oxygens_on_one_Si": 18, "O_O_bonds": 0}, "structure_from_the_learned_potentials": {"cell_angstrom": [10.5, 10.5, 30.0], "elements": "O O Si O Si Si Si O O O O Si O O O O O O O Si O Si O Si O Si Si O O Si O Si O O O O O Si O O Si O Si Si O O Si O O O O Si Si O O O Si O Si O O O O O O O O Si O Si Si O O O O O Hf O O Hf Hf Hf O O Hf O O O O O Hf O O Hf Hf Hf Hf O O O O O Hf O Hf O O O Hf O O O O O O O Hf Hf Hf Hf Hf O Hf Hf O O O O O O Hf O O Hf O O O Hf O O Hf O O O O O O Dy O Dy Dy Lu O O O O Dy O O Lu O O Dy Dy", "tags": "10101110010010010110101010010010010000111011101000000100111001110110001011212111111121122221121212111121122121122222111111212111111121111221111111111111111111111111", "positions_angstrom": [[3.706, 1.246, 10.252], [4.858, 1.587, 7.889], [5.077, 7.061, 9.728], [4.294, 5.002, 6.967], [1.12, 3.756, 11.695], [3.232, 1.544, 11.821], [1.16, 9.068, 16.513], [9.667, 4.363, 6.372], [8.791, 8.791, 8.515], [1.836, 2.338, 11.48], [9.619, 6.216, 8.035], [8.195, 3.984, 6.993], [2.81, 6.562, 13.487], [8.882, 0.385, 5.42], [7.023, 5.058, 6.636], [10.419, 3.834, 10.549], [2.601, 3.229, 6.156], [2.665, 0.473, 12.917], [8.057, 2.57, 10.954], [2.325, 1.642, 6.257], [1.489, 1.836, 18.032], [7.65, 1.052, 6.266], [2.482, 8.174, 16.094], [9.894, 7.629, 8.771], [5.894, 8.949, 12.713], [5.708, 5.776, 7.224], [1.197, 8.036, 6.496], [10.011, 6.277, 12.754], [0.794, 8.129, 8.093], [0.125, 5.529, 6.941], [6.029, 8.302, 10.167], [8.999, 10.402, 8.521], [2.305, 1.253, 7.86], [9.475, 5.612, 15.474], [0.942, 1.291, 5.514], [7.701, 0.554, 7.818], [5.988, 5.991, 8.812], [3.509, 1.893, 8.766], [7.411, 10.392, 11.262], [7.982, 7.736, 11.782], [3.449, 5.796, 12.213], [0.524, 9.231, 5.643], [6.86, 8.86, 11.452], [6.18, 9.304, 14.307], [2.246, 4.918, 11.525], [8.339, 3.732, 8.589], [0.424, 2.857, 17.29], [3.242, 3.494, 8.776], [4.696, 9.592, 7.332], [5.389, 7.23, 6.563], [7.774, 2.646, 6.213], [4.857, 0.524, 6.631], [4.173, 8.086, 7.24], [8.25, 5.196, 10.946], [3.883, 7.493, 8.734], [3.593, 0.827, 5.648], [8.836, 3.849, 10.163], [1.07, 10.184, 15.325], [9.104, 6.602, 11.509], [1.544, 5.079, 7.601], [6.196, 0.616, 5.733], [0.65, 3.679, 13.262], [4.477, 2.341, 12.52], [10.017, 7.233, 10.318], [0.556, 6.672, 5.875], [9.425, 0.56, 9.932], [1.842, 9.627, 17.992], [10.387, 0.167, 6.0], [2.803, 8.039, 6.379], [2.924, 4.26, 7.371], [8.641, 0.968, 11.286], [10.269, 0.291, 7.611], [4.918, 2.729, 21.233], [8.333, 0.945, 21.758], [5.956, 4.472, 22.756], [5.253, 4.674, 18.811], [1.681, 6.218, 23.733], [4.864, 6.224, 21.332], [2.832, 0.905, 19.97], [1.272, 6.078, 20.047], [6.355, 6.242, 18.163], [6.355, 9.782, 18.366], [6.442, 2.692, 16.581], [8.376, 7.951, 21.744], [9.366, 0.969, 23.51], [7.507, 2.707, 20.089], [7.776, 7.974, 17.963], [5.954, 0.971, 22.763], [8.152, 2.719, 23.857], [3.011, 7.97, 23.694], [6.844, 6.224, 22.138], [0.3, 4.307, 20.527], [2.38, 9.771, 21.897], [1.681, 9.715, 23.736], [3.935, 7.988, 21.827], [6.845, 2.72, 22.138], [1.41, 2.641, 20.034], [8.15, 6.214, 23.853], [4.49, 9.718, 17.316], [9.849, 6.176, 19.129], [7.393, 9.698, 20.144], [2.778, 4.344, 19.89], [9.368, 4.47, 23.498], [9.872, 2.843, 18.632], [6.079, 2.819, 18.489], [3.007, 0.968, 23.684], [10.43, 2.712, 22.794], [6.792, 3.612, 14.104], [6.844, 9.722, 22.141], [8.334, 4.475, 21.758], [2.4, 6.208, 21.827], [8.15, 9.716, 23.863], [10.429, 6.217, 22.797], [10.428, 9.715, 22.806], [5.954, 7.971, 22.765], [0.641, 4.465, 24.57], [3.915, 4.471, 21.779], [3.938, 0.966, 21.832], [8.835, 0.897, 19.7], [8.857, 4.495, 19.736], [3.328, 4.685, 17.685], [6.818, 6.018, 16.112], [9.366, 7.97, 23.506], [8.954, 7.916, 19.745], [3.009, 4.471, 23.682], [5.41, 7.941, 18.918], [7.726, 4.487, 18.049], [5.326, 0.928, 18.955], [2.223, 6.389, 18.34], [3.783, 4.343, 15.688], [3.526, 8.003, 18.045], [4.89, 9.731, 21.359], [0.641, 0.97, 24.58], [1.284, 9.719, 20.08], [2.959, 8.29, 19.987], [7.428, 6.205, 20.082], [2.438, 2.688, 21.864], [1.68, 2.717, 23.731], [0.64, 7.964, 24.578], [9.84, 9.688, 19.24], [3.418, 0.896, 17.908], [4.044, 2.772, 17.895], [1.317, 4.202, 17.177], [7.77, 0.685, 18.033], [3.27, 1.184, 15.873], [4.251, 6.519, 10.987], [10.361, 8.212, 16.683], [4.823, 6.119, 14.944], [5.529, 0.276, 14.546], [0.749, 5.606, 14.369], [3.401, 9.828, 14.755], [8.004, 4.096, 15.873], [4.449, 6.407, 17.145], [10.169, 2.515, 15.898], [9.508, 1.032, 12.608], [0.441, 7.908, 20.549], [6.204, 3.644, 12.174], [7.654, 8.992, 14.808], [0.287, 1.059, 20.536], [8.549, 7.504, 15.98], [4.75, 5.062, 12.883], [5.058, 8.293, 14.943], [4.915, 2.428, 15.08], [0.547, 1.42, 14.05]]}, "structure_after_r2SCAN": {"cell_angstrom": [10.5, 10.5, 30.0], "elements": "O O Si O Si Si Si O O O O Si O O O O O O O Si O Si O Si O Si Si O O Si O Si O O O O O Si O O Si O Si Si O O Si O O O O Si Si O O O Si O Si O O O O O O O O Si O Si Si O O O O O Hf O O Hf Hf Hf O O Hf O O O O O Hf O O Hf Hf Hf Hf O O O O O Hf O Hf O O O Hf O O O O O O O Hf Hf Hf Hf Hf O Hf Hf O O O O O O Hf O O Hf O O O Hf O O Hf O O O O O O Dy O Dy Dy Lu O O O O Dy O O Lu O O Dy Dy", "tags": "10101110010010010110101010010010010000111011101000000100111001110110001011212111111121122221121212111121122121122222111111212111111121111221111111111111111111111111", "positions_angstrom": [[3.653, 1.218, 10.217], [4.858, 1.587, 7.889], [5.013, 6.976, 9.743], [4.294, 5.002, 6.967], [0.927, 3.384, 11.66], [2.835, 0.988, 11.676], [0.488, 8.293, 16.022], [9.667, 4.363, 6.372], [8.791, 8.791, 8.515], [1.443, 1.837, 11.501], [9.619, 6.216, 8.035], [8.195, 3.984, 6.993], [2.578, 6.087, 13.186], [8.882, 0.385, 5.42], [7.023, 5.058, 6.636], [10.234, 3.518, 10.546], [2.601, 3.229, 6.156], [2.361, -0.4, 12.345], [7.81, 2.527, 10.885], [2.325, 1.642, 6.257], [0.889, 1.344, 17.579], [7.65, 1.052, 6.266], [1.801, 7.365, 15.636], [9.894, 7.629, 8.771], [6.009, 8.759, 12.804], [5.708, 5.776, 7.224], [1.197, 8.036, 6.496], [9.923, 6.214, 12.81], [0.794, 8.129, 8.093], [0.125, 5.529, 6.941], [5.955, 8.183, 10.258], [8.999, 10.402, 8.521], [2.305, 1.253, 7.86], [8.846, 4.873, 15.064], [0.942, 1.291, 5.514], [7.701, 0.554, 7.818], [5.988, 5.991, 8.812], [3.509, 1.893, 8.766], [7.187, 10.389, 11.162], [8.081, 7.799, 11.753], [3.193, 5.404, 11.875], [0.524, 9.231, 5.643], [6.853, 8.798, 11.459], [5.558, 8.835, 14.398], [2.076, 4.443, 11.178], [8.339, 3.732, 8.589], [-0.172, 2.372, 16.848], [3.242, 3.494, 8.776], [4.696, 9.592, 7.332], [5.389, 7.23, 6.563], [7.774, 2.646, 6.213], [4.857, 0.524, 6.631], [4.173, 8.086, 7.24], [8.305, 5.25, 10.847], [3.883, 7.493, 8.734], [3.593, 0.827, 5.648], [8.698, 3.812, 10.183], [0.37, 9.386, 14.836], [9.142, 6.578, 11.492], [1.544, 5.079, 7.601], [6.196, 0.616, 5.733], [0.532, 3.429, 13.227], [3.871, 1.756, 12.661], [10.076, 7.238, 10.318], [0.556, 6.672, 5.875], [9.328, 0.544, 9.949], [1.074, 8.912, 17.494], [10.387, 0.167, 6.0], [2.803, 8.039, 6.379], [2.924, 4.26, 7.371], [8.441, 0.954, 11.228], [10.269, 0.291, 7.611], [4.135, 1.951, 20.787], [7.502, 0.128, 21.364], [5.148, 3.701, 22.322], [4.58, 3.861, 18.379], [0.874, 5.447, 23.298], [4.083, 5.455, 20.858], [2.072, 0.148, 19.481], [0.558, 5.347, 19.61], [5.685, 5.469, 17.782], [5.711, 9.031, 17.664], [5.916, 1.931, 16.174], [7.558, 7.218, 21.33], [8.559, 0.199, 23.076], [6.838, 1.922, 19.702], [7.178, 7.1, 17.624], [5.147, 0.201, 22.329], [7.345, 1.948, 23.423], [2.203, 7.199, 23.26], [6.036, 5.453, 21.703], [-0.414, 3.616, 20.264], [1.578, 9.021, 21.45], [0.874, 8.945, 23.302], [3.145, 7.221, 21.4], [6.037, 1.95, 21.704], [0.621, 1.953, 19.611], [7.343, 5.443, 23.419], [3.71, 8.992, 16.794], [9.156, 5.419, 18.736], [6.619, 8.933, 19.636], [2.033, 3.536, 19.385], [8.56, 3.699, 23.064], [9.356, 2.462, 18.181], [5.48, 1.982, 18.032], [2.199, 0.197, 23.25], [9.622, 1.941, 22.36], [6.183, 2.952, 13.836], [6.037, 8.951, 21.707], [7.514, 3.71, 21.354], [1.642, 5.434, 21.398], [7.342, 8.945, 23.429], [9.621, 5.446, 22.363], [9.621, 8.945, 22.372], [5.146, 7.201, 22.33], [-0.166, 3.694, 24.136], [3.136, 3.695, 21.359], [3.138, 0.192, 21.397], [8.017, 0.012, 19.366], [8.147, 3.762, 19.366], [2.742, 3.965, 17.254], [6.23, 5.285, 15.765], [8.559, 7.199, 23.072], [8.23, 7.138, 19.379], [2.201, 3.701, 23.248], [4.753, 7.289, 18.399], [7.052, 3.737, 17.673], [4.611, 0.112, 18.409], [1.576, 5.63, 17.918], [3.134, 3.749, 15.244], [2.854, 7.272, 17.594], [4.094, 8.963, 20.94], [-0.167, 0.199, 24.145], [0.546, 8.976, 19.602], [2.224, 7.545, 19.523], [6.701, 5.445, 19.697], [1.659, 1.926, 21.434], [0.872, 1.946, 23.296], [-0.168, 7.193, 24.144], [9.104, 8.88, 18.784], [2.687, 0.182, 17.434], [3.489, 1.989, 17.209], [0.727, 3.654, 16.465], [7.053, 0.1, 17.661], [2.304, 0.519, 15.327], [4.029, 6.361, 10.84], [9.818, 7.246, 16.157], [4.351, 5.404, 14.532], [4.678, -0.328, 14.526], [0.366, 5.236, 14.545], [2.716, 9.024, 14.254], [7.489, 3.296, 15.489], [3.825, 5.676, 16.748], [9.496, 1.876, 15.552], [9.21, 0.942, 12.597], [-0.276, 7.164, 20.153], [5.612, 2.796, 11.933], [6.722, 8.71, 15.595], [-0.51, 0.326, 20.011], [7.89, 6.735, 15.64], [4.487, 4.528, 12.395], [4.454, 7.609, 14.5], [4.168, 1.801, 14.902], [0.333, 1.01, 13.987]]}, "notes_on_the_results": {"known_limit": "Where our DFT code holds a lanthanide's 4f shell in the core, it uses pslibrary's PAW files with an added f projector. That projector was set by agreement with VASP, so a repeat in VASP isn't wholly independent. "}, "run_times": ["melt and quench of 2 cells with the learned potential PET-MAD, 64 runs (164 atoms): 1,991 to 6,834 s each on 4 vCPUs (AMD EPYC, Intel Xeon).", "r²SCAN relaxation in our DFT code, 128 runs (164 atoms): 151 to 884 s each on 16 vCPUs (AMD EPYC, Intel Xeon).", "HSE06 single point in our DFT code, 4 runs (164 atoms): 485 to 964 s each on 16 vCPUs (AMD EPYC, Intel Xeon)."]}